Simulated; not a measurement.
{"formula": "FePO4", "space_group": "P3_121", "property": "band gap and magnetic moments under pressure", "method": {"name": "r²SCAN+U (U = 2.5 eV on Fe), from cells of slightly less and more volume with the shape and atoms relaxed, at 0 K", "program": "dft", "known_error": "In our tests of r²SCAN on nine mostly stiff crystals without moments, the gap's dE/d ln V was on average 1.0 eV from the measured one and its dE/dP 7 meV per GPa, though a soft crystal's error per GPa can be many times that, and those tests say nothing of a magnet's slopes."}, "notes": ["The remaining notes are on the crystal's structure and ground state.", "A real form can lie above another if it is made at high pressure or temperature. DFT can also misrank two forms, as r²SCAN puts rutile above anatase, and hcp Co above bcc.", "In our tests on oxides, the gap in r²SCAN with a U missed measured ones by 0.5 eV on average, and was about as often too wide as too narrow.", "r²SCAN+U can choose the wrong magnetic order, or give one to a crystal that really has none."], "caution": "Some of these results are doubtful; see the notes after them.", "values": {"gap_slope_with_pressure_meV_per_GPa": 11.9, "gap_slope_with_log_volume_eV": -0.3, "least_direct_gap_slope_with_log_volume_eV": -0.3, "log_moment_slope_with_log_volume": 0.0, "hydrostatic_bulk_modulus_GPa": 25.2}, "structure": {"cell": {"a": 5.044, "c": 11.308}, "sites": [["Fe", "3a", 0.4571, 0, "1/3"], ["P", "3b", 0.455, 0, "5/6"], ["O", "6c", 0.0969, 0.6799, 0.2708], ["O", "6c", 0.1444, 0.7348, 0.7931]], "relaxed_in": "r²SCAN+U (U = 2.5 eV on Fe)", "starting_structure": "a measured one from the Crystallography Open Database"}, "measured": ["The measured bulk modulus is 24.2 ± 1.2 GPa, at room temperature, by neutron diffraction under pressure, on a powder (Bull et al., Materials Advances, 2021).", "A bulk modulus that is fitted to volumes under pressure depends on how fast the fit lets it rise with pressure, and can be off by several per cent. At room temperature it also tends to lie below its value at 0 K."], "ground_state": {"method": "r²SCAN+U", "program": "dft", "energy_above_hull_meV_per_atom": 16, "band_gap_eV": 3.01, "magnetic_order": "antiferromagnetic"}, "notes_on_the_results": {"notes": ["With 2% less and more volume (steps of 0.02 in ln V), and the shape and atoms relaxed, in the same magnetic order, the pressure changes by +0.53 and −0.48 GPa, which is a bulk modulus of 25.2 GPa. Each 1% of volume changes a by 0.39% and c by 0.21%.", "The r²SCAN+U gap changes by +6 meV when squeezed and by −6 meV when stretched, so dE/d ln V is −0.30 eV and dE/dP is 11.9 meV per GPa.", "The gap stays direct, so the least direct gap has nearly the same slope.", "The integral of the spin density's size, which is 0.82 μB per atom, changes by −0.01% when squeezed and by +0.01% when stretched, so d ln m/d ln V is 0.00.", "A slope of under 1 eV in the volume is within the method's error, so even its sign is unsure.", "The remaining notes are on the crystal's structure and ground state.", "The crystal lies 16 meV per atom above another structure of this formula, one from the Materials Project in space group P-1."]}, "run_times": {"this_property": ["r²SCAN+U relaxation in a fixed cell, 5 runs (36 atoms, 144 k-points, spin-polarised): from 48 s (2 steps) to 87 s (5 steps) on 16 vCPUs (AMD EPYC), summing to 5.8 min.", "r²SCAN+U single point with band energies, 3 runs (36 atoms, 144 k-points, bands at 13 k-points, spin-polarised): 32 to 39 s each on 16 vCPUs (AMD EPYC), summing to 1.8 min.", "Together these used 2.0 vCPU-hours."]}}